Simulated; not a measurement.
{"material": "amorphous Si₇₀Ge₃₀ oxide", "nominal_atomic_percent": {"Ge": 10.0, "O": 66.67, "Si": 23.33}, "how_its_cells_were_made": "The learned potential PET-MAD-S 1.6 cooled 6 melts of about 100 atoms (starting temperature 4000 to 4500 K) at 88 to 99 K/ps, with its pressure corrected to DFT's, to 45% of their starting temperature, and then to 300 K in a few ps. VASP, in r²SCAN+rVV10 without spin, then relaxed each glass's atoms and volume at 0 K. Springs kept the hot anions from pairing. So fast a quench leaves more disorder than a real glass has, and the composition may really crystallise or unmix.", "cell": "Number 5 of 6. One cell's values scatter about the glass's.", "atoms_in_the_cell": {"Ge": 10, "O": 66, "Si": 23}, "structure": {"method": "A learned potential's quench, last relaxed in r²SCAN+rVV10 by our DFT code.", "cubic_cell_side_angstrom": 11.405, "positions_angstrom": {"Ge": [[2.46, 0.57, 9.28], [1.07, 3.52, 9.95], [3.92, 0.55, 6.57], [8.25, 5.66, 4.94], [2.01, 4.35, 2.57], [2.42, 5.81, 8.56], [11.04, 2.41, 2.99], [4.57, 4.5, 7.06], [10.46, 5.48, 0.23], [1.8, 2.64, 5.0]], "O": [[8.62, 1.96, 11.39], [8.68, 8.8, 2.41], [2.85, 4.64, 7.32], [5.27, 5.81, 10.49], [7.94, 8.99, 7.28], [9.28, 4.41, 5.51], [2.27, 2.12, 10.33], [7.64, 6.5, 6.32], [1.72, 9.78, 4.37], [5.44, 4.17, 8.54], [2.65, 1.61, 6.07], [10.54, 9.3, 0.5], [4.15, 9.88, 0.99], [9.12, 6.71, 3.89], [11.18, 3.81, 10.97], [5.22, 4.93, 2.39], [10.02, 2.37, 6.71], [3.57, 10.32, 6.2], [9.2, 9.4, 9.59], [10.44, 0.17, 10.67], [0.9, 1.6, 3.9], [10.87, 1.64, 1.45], [6.39, 7.23, 8.51], [9.97, 7.48, 7.82], [5.29, 7.16, 3.91], [7.07, 4.68, 4.11], [1.86, 10.74, 1.86], [9.16, 4.42, 0.84], [7.58, 2.28, 5.66], [3.68, 1.09, 0.9], [5.71, 2.53, 3.75], [0.66, 2.8, 8.41], [4.93, 5.86, 6.08], [4.9, 8.39, 10.39], [0.71, 3.66, 5.89], [7.22, 6.62, 2.11], [2.79, 3.7, 4.0], [5.68, 8.32, 6.2], [1.14, 8.2, 2.34], [9.01, 11.21, 1.45], [2.53, 3.46, 1.14], [0.27, 4.05, 2.72], [10.6, 4.83, 7.79], [10.42, 10.06, 7.38], [3.92, 0.78, 8.34], [3.77, 6.9, 8.59], [0.36, 9.49, 9.52], [1.41, 9.12, 6.97], [2.31, 4.77, 9.96], [1.23, 0.09, 8.15], [4.9, 7.42, 1.42], [10.16, 6.18, 10.03], [4.65, 3.2, 10.93], [10.94, 10.15, 2.95], [9.78, 6.78, 1.28], [2.52, 10.89, 10.63], [7.1, 3.22, 1.73], [0.93, 6.65, 8.42], [3.19, 7.85, 5.45], [2.65, 7.75, 0.29], [2.48, 6.0, 2.42], [9.59, 2.31, 3.96], [5.03, 3.14, 6.17], [0.7, 6.05, 0.6], [5.46, 0.72, 5.76], [7.12, 3.92, 10.57]], "Si": [[3.03, 11.01, 0.78], [5.61, 4.26, 10.14], [6.01, 2.19, 5.31], [9.77, 9.84, 1.86], [4.71, 7.3, 5.4], [4.15, 8.37, 0.42], [2.45, 9.27, 5.72], [9.37, 8.98, 8.02], [9.1, 2.8, 5.43], [3.38, 2.51, 0.21], [11.17, 3.44, 7.2], [10.48, 9.94, 10.44], [0.53, 10.02, 7.97], [8.71, 7.17, 2.37], [5.12, 7.08, 9.49], [1.68, 7.02, 1.38], [6.29, 3.83, 2.97], [8.02, 3.41, 0.41], [6.92, 7.75, 7.06], [10.75, 6.26, 8.55], [5.65, 6.52, 2.48], [9.73, 0.94, 0.53], [1.09, 9.72, 2.88]]}}, "density": {"method": "The volume that VASP's r²SCAN+rVV10 gave after the learned potential's quench.", "known_error": "It was 4% from the measured density (root mean square) in 45 oxide glasses and dense films.", "g_per_cm3": 2.72}, "thermal_conductivity": {"method": "Calculated by the harmonic theory of Allen and Feldman, in r²SCAN+rVV10 without spin, by our plane-wave PAW DFT code. That relaxed the cell's atoms again at its volume, to 0.003 eV/Å, and found its force constants by perturbation theory, at 500 eV and Γ. They were interpolated to 4×4×4 wavevectors, with the long-ranged forces of the Born charges. A mode's diffusivity sums its couplings to the others by the heat flux, and we gave that sum's delta function a Gaussian's standard deviation of 1.4 meV, which is four spacings of the lower half of the modes. The modes have Bose–Einstein statistics, and the structure is frozen at every temperature. Anharmonicity, the long free paths of sound waves, any electrons' heat and a film's interfaces are left out.", "known_error": "It usually reads low, and it failed its check on films. For about 55 bulk oxide glasses at room temperature, it gave a median 0.8 of the measured value, and 0.65 to 1.1 for eight in ten. About a quarter of those were measured as diffusivities, which we multiplied by our own heat capacities. For 19 oxide and nitride films the median was 0.8 too, but that range was 0.5 to 1.6, and it predicted the changes between one laboratory's films no better than assuming none. In–Zn and In–Ga–Zn oxides read 0.45 to 0.75, and no oxide of Hf or Zr could be checked. Other temperatures are nearly unchecked, and the cold values can be much lower still, as Si₃N₄'s was at 100 K.", "at_300_k_w_per_m_k": 0.804, "along_x_y_and_z_at_300_k_w_per_m_k": [0.78, 0.713, 0.918], "by_temperature_w_per_m_k": {"100 K": 0.455, "150 K": 0.6, "200 K": 0.692, "250 K": 0.756, "300 K": 0.804, "400 K": 0.869, "500 K": 0.911, "600 K": 0.938}}, "dielectric_response": {"method": "Perturbation theory in r²SCAN+rVV10 by our DFT code, on a shifted 2×2×2 mesh, with the ions' part from the harmonic modes at Γ. One soft mode can dominate that part in a cell.", "known_error": "These weren't themselves checked against measurements. In 356 oxide cells both constants were a median 2% above those of a method in VASP, whose static constant erred by about 25% against measured oxides. That one was 1.6 to 1.8 times too high for five of nine films with much La or Zr, and only 0.4 to 0.6 of the four highest measured constants, those of Nb₂O₅, SrTa₂O₆, LaLuO₃ and a bismuth borate.", "electronic_dielectric_constant": 2.3, "static_dielectric_constant": 4.45, "mean_born_charges_e": {"Ge": 3.2, "O": -1.62, "Si": 3.26}}, "run_times": ["r²SCAN+rVV10 relaxation, perturbation theory with a field and Allen–Feldman sums in our DFT code (99 atoms): 428 s on 16 vCPUs (AMD EPYC)."]}